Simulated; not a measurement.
{"formula": "C12H12CoN10O10S2", "space_group": "P-1", "property": "refractive index and optical absorption", "method": {"name": "r²SCAN+rVV10 by independent particles, moved to HSE06's gap, without excitons, local fields, phonons or spin–orbit coupling", "program": "dft", "known_error": "We have no test on magnets, and in our tests on 54 other crystals with direct gaps over 1.2 eV, it missed the refractive index measured below the gap by 3% on average."}, "notes": ["The onsets share the error of HSE06's gap. In our tests on 44 magnetic insulators of 3d metals, HSE06 missed the measured gap, mostly an edge of absorption, by 0.7 eV on average, and was usually too wide.", "Coordinates of k are in the reciprocal axes of the conventional cell.", "The remaining notes are on the crystal's structure and ground state.", "Without a U, the gap in r²SCAN+rVV10 of a compound with moments on an open d shell can be several times too narrow.", "r²SCAN+rVV10 can choose the wrong magnetic order, or give one to a crystal that really has none."], "caution": "Some of these results are doubtful; see the notes after them.", "structure": {"cell": {"a": 6.45, "b": 8.771, "c": 9.958, "alpha": 64.41, "beta": 77.28, "gamma": 82.79}, "sites": [["Co", "1a", 0, 0, 0], ["C", "2i", 0.0353, 0.3641, 0.7299], ["C", "2i", 0.1626, 0.4987, 0.658], ["C", "2i", 0.1609, 0.9999, 0.6726], ["C", "2i", 0.2699, 0.3149, 0.8716], ["C", "2i", 0.2644, 0.783, 0.8589], ["C", "2i", 0.283, 0.9033, 0.6075], ["O", "2i", 0.2784, 0.9166, 0.0911], ["O", "2i", 0.3209, 0.0757, 0.2014], ["O", "2i", 0.3533, 0.8027, 0.317], ["O", "2i", 0.3892, 0.3489, 0.4329], ["O", "2i", 0.4003, 0.4737, 0.1529], ["N", "2i", 0.1044, 0.2508, 0.8614], ["N", "2i", 0.15, 0.9239, 0.828], ["N", "2i", 0.3183, 0.9334, 0.205], ["N", "2i", 0.3124, 0.4666, 0.749], ["N", "2i", 0.3505, 0.7649, 0.728], ["H", "2i", 0.1033, 0.6596, 0.3012], ["H", "2i", 0.0826, 0.1203, 0.6174], ["H", "2i", 0.1679, 0.6103, 0.553], ["H", "2i", 0.2934, 0.6933, 0.9687], ["H", "2i", 0.3296, 0.9154, 0.4924], ["H", "2i", 0.3615, 0.2589, 0.961], ["S", "2i", 0.5002, 0.599, 0.7186]], "relaxed_in": "r²SCAN+rVV10", "starting_structure": "a measured one from the Crystallography Open Database"}, "values": {"refractive_index_at_long_wavelengths": 1.65, "electronic_permittivity": 2.72, "refractive_index_at_589_nm": 1.67, "refractive_index_at_589_nm_by_polarisation": {"at 27° from a": 1.58, "at 29° from b": 1.67, "at 55° from c": 1.75}, "birefringence_at_long_wavelengths": 0.161, "birefringence_at_589_nm": 0.169, "abbe_number": 51, "onset_of_direct_absorption_at_1_per_μm_eV": 5.38, "onset_above_band_gap_eV": 1.14, "onset_of_direct_absorption_at_10_per_μm_eV": 6.7, "direct_absorption_at_589_nm_per_μm": 0, "efficiency_of_an_ideal_solar_cell_0.5_μm_thick_by_direct_absorption_percent": 0.0}, "ground_state": {"method": "r²SCAN+rVV10", "program": "dft", "energy_above_hull_meV_per_atom": 451, "magnetic_order": "ferromagnetic", "kind_of_order_is_decided_in_this_method": false}, "notes_on_the_results": {"notes": ["Every transition is moved up by 2.60 eV, which makes the least direct gap 4.27 eV, as in HSE06. The band gap in HSE06 is 4.24 eV, and without phonons nothing is absorbed between the two.", "The transition across r²SCAN+rVV10's least direct gap, at the zone-boundary point k = (0.5, 0, 0), is forbidden or nearly so: its Kane energy 2|p|²/m is under 0.01 eV. No transition at that point up to 3.0 eV higher has a mean Kane energy of 1 eV.", "Direct absorption that is under 1 per μm, but can still matter in a thick piece, begins at the least direct gap of 4.27 eV.", "Some polarisation reaches 1 per μm at 5.11 eV, but from 5.18 to 5.35 eV none does, and only at 5.56 eV do they all. The first polarisation lies at 41° from a and the last at 34° from c, 87° apart. In between, the strongest absorption falls back to 0.18 per μm, at 5.21 eV.", "Up to 11 eV, the mean ε₂, smoothed, has peaks of 1.5 at 7.2 eV, 3.2 at 8.7 eV and 1.7 at 10.3 eV.", "The shift exceeds the gap that it corrects, so the strength of the absorption near the edge is uncertain. Where that absorption is strong, the index is uncertain too, even at long wavelengths. In a magnet one shift for all transitions is crude, and those within an ion's own shell, which colour many such crystals, are missing. Local fields would lower the index and the absorption most for light polarised perpendicular to its chains.", "A weaker band lies below the main absorption, and the onset at 1 per μm may be either's.", "The remaining notes are on the crystal's structure and ground state.", "Its volume ends 6% smaller than in the measured structure from which it began. The calculation leaves out thermal and zero-point expansion.", "The magnetic order is undecided, since the lowest states are too close to rank with confidence."]}, "run_times": {"this_property": ["HSE06 single point with band energies (47 atoms, 18 k-points, bands at 6 k-points, spin-polarised): 2.5 min on 16 vCPUs (AMD EPYC).", "r²SCAN+rVV10 single point with independent-particle optics, 2 runs (47 atoms, 80 k-points, spin-polarised): 3.5 min (1 k-point for the optics, 67 empty bands) and 43 min (123 empty bands) on 16 vCPUs (AMD EPYC).", "Together these used 13 vCPU-hours."]}}